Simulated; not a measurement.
{"formula": "Sc3PdZn8", "space_group": "R3m", "property": "electric field gradients and quadrupole couplings", "method": {"name": "r²SCAN", "program": "our DFT code", "known_error": "In our tests on 74 crystals, 83 quadrupole couplings of various elements lay typically 10% from the measured ones, and within 25% four times in five, though small ones can be far off."}, "notes": ["The gradients are for atoms at rest. Vzz is the tensor's principal value of largest size. A coupling is the size of eQVzz/h, for the isotope's tabulated quadrupole moment Q (Stone, IAEA, INDC(NDS)-0833, 2021). A site's number counts its element's sites in the structure's order.", "The gradient at Pd is what is left of large parts that cancel. In our repeats of gradients over 0.3 × 10²¹ V/m² that passed our other checks, our DFT code's and VASP's sizes differed by over a quarter at 3 of 36 sites of Pd and 12 of 55 of Pt.", "At Pd, Zn1, Zn2, Zn3 and Zn4, a coarser mesh of k-points may change the gradient by up to a quarter, or by 0.04 × 10²¹ V/m² where it is small."], "caution": "Some of these results are doubtful; see the notes after them.", "structure": {"cell": {"a": 5.093, "c": 25.237}, "sites": [["Sc", "3a", 0, 0, 0], ["Sc", "3a", 0, 0, 0.1255], ["Sc", "3a", 0, 0, 0.5097], ["Pd", "3a", 0, 0, 0.6244], ["Zn", "3a", 0, 0, 0.3145], ["Zn", "3a", 0, 0, 0.8161], ["Zn", "9b", 0.1665, 0.8335, 0.8996], ["Zn", "9b", 0.1671, 0.8329, 0.3976]], "relaxed_in": "r²SCAN", "starting_structure": "a calculated one from the Alexandria database"}, "values": {"sites": {"Sc1": {"Vzz_1e21_V_per_m2": -1.23, "asymmetry": 0.0, "Vzz_axis": "along c (towards a neighbouring Sc)", "isotope": "45Sc", "quadrupole_coupling_size_MHz": 6.55, "highest_NQR_line_MHz": 1.4}, "Sc2": {"Vzz_1e21_V_per_m2": -0.77, "asymmetry": 0.0, "Vzz_axis": "along c (towards a neighbouring Sc)", "isotope": "45Sc", "quadrupole_coupling_size_MHz": 4.1, "highest_NQR_line_MHz": 0.879}, "Sc3": {"Vzz_1e21_V_per_m2": -0.26, "asymmetry": 0.0, "Vzz_axis": "along c (towards a neighbouring Pd)", "isotope": "45Sc", "quadrupole_coupling_size_MHz": 1.37, "highest_NQR_line_MHz": 0.294}, "Pd": {"Vzz_1e21_V_per_m2": 1.36, "asymmetry": 0.0, "isotope": "105Pd", "quadrupole_coupling_size_MHz": 21.6, "highest_NQR_line_MHz": 6.49}, "Zn1": {"Vzz_1e21_V_per_m2": -1.73, "asymmetry": 0.0, "isotope": "67Zn", "quadrupole_coupling_size_MHz": 5.11, "highest_NQR_line_MHz": 1.53}, "Zn2": {"Vzz_1e21_V_per_m2": 2.86, "asymmetry": 0.0, "isotope": "67Zn", "quadrupole_coupling_size_MHz": 8.44, "highest_NQR_line_MHz": 2.53}, "Zn3": {"Vzz_1e21_V_per_m2": 1.72, "asymmetry": 0.93, "isotope": "67Zn", "quadrupole_coupling_size_MHz": 5.09, "highest_NQR_line_MHz": 1.36}, "Zn4": {"Vzz_1e21_V_per_m2": -3.28, "asymmetry": 0.23, "isotope": "67Zn", "quadrupole_coupling_size_MHz": 9.67, "highest_NQR_line_MHz": 2.87}}}, "ground_state": {"method": "r²SCAN", "program": "our DFT code", "energy_above_hull_meV_per_atom": 16, "magnetic_order": "none"}, "notes_on_the_results": {"notes": ["At Sc2, a coarser mesh of k-points changes the gradient by 5%.", "Where the asymmetry is near 1, Vzz's sign and axis say little."]}, "run_times": {"this_property": ["Our DFT code, r²SCAN single point with electric field gradients (12 atoms, 1,323 k-points): 18 s on 16 vCPUs (AMD EPYC).", "Our DFT code, r²SCAN single point with electric field gradients (12 atoms, 500 k-points): 39 s on 4 vCPUs (AMD EPYC).", "Together these used 7.4 vCPU-minutes."]}}